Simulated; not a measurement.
{"formula": "CaAg3Ga2", "space_group": "P6/mmm", "property": "relaxed structure and formation energy", "method": {"name": "r²SCAN", "program": "dft", "known_error": "On alloys and other crystals with few anions or none in our tests, it missed measured formation enthalpies by 0.05 eV per atom and volumes by 1.5% on average. Its competing phases and elements may have used any of our builds. Put on one zero, their energies agreed within 0.13 meV per atom in nine of ten, but about one magnetic run in fifty ended in another state."}, "notes": ["A learned potential took the relaxation's first steps, and DFT finished it. No distortion of lower symmetry was looked for, except any that an order of spins or orbitals brings, so the crystal may be unstable against one.", "The hull is built from a list of measured and predicted phases of these elements, in the same method. Most of those were relaxed by a learned potential and then loosely by DFT, which in a few left the potential's cell as it was.", "In our tests the cohesive energies of 22 transition metals missed by 0.4 eV per atom on average, and a compound carries its elements' errors in proportion.", "The states at the Fermi level are averaged over about 0.1 eV.", "The formation energy is relative to fcc Ca, fcc Ag and α-Ga.", "Our list of phases has no other structure of this formula, so none was compared."], "values": {"formation_energy_eV_per_atom": -0.228, "energy_above_hull_meV_per_atom": 73, "cohesive_energy_eV_per_atom": 2.96, "band_gap_eV": 0.0, "states_at_fermi_level_per_eV_per_atom": 0.38, "unenhanced_sommerfeld_coefficient_mJ_per_K2_per_mol_of_atoms": 0.89, "density_g_per_cm3": 7.02, "volume_Å3_per_atom": 19.83, "magnetic_order": "none", "dimensions_of_bonding": 3, "is_polar": false, "nearest_neighbours_Å": {"Ag–Ga": 2.69, "Ca–Ga": 3.27}, "neighbours": {"Ca": "6 Ga at 3.27 Å and 12 Ag at 3.55 Å", "Ag": "4 Ga at 2.69 Å, 4 Ag at 2.83 Å and 4 Ca at 3.55 Å [icosahedron]", "Ga": "6 Ag at 2.69 Å, 3 Ca at 3.27 Å and 3 Ga at 3.27 Å"}, "lowest_mixture_of_other_formulas": [{"formula": "CaGa2", "space_group": "P6_3/mmc", "share_of_atoms": 0.5, "formation_energy_eV_per_atom": -0.601, "structure_is_from": "the Materials Project"}, {"formula": "Ag", "share_of_atoms": 0.5}], "energy_above_that_mixture_meV_per_atom": 73}, "structure": {"cell": {"a": 5.661, "c": 4.286}, "sites": [["Ca", "1a", 0, 0, 0], ["Ag", "3g", 0.5, 0, 0.5], ["Ga", "2c", "1/3", "2/3", 0]], "relaxed_in": "r²SCAN", "before_relaxation": {"source": "a calculated one from the Alexandria database", "space_group": "P6/mmm", "cell": {"a": 5.731, "c": 4.33}, "sites": [["Ca", "1a", 0, 0, 0], ["Ag", "3g", 0.5, 0, 0.5], ["Ga", "2c", "1/3", "2/3", 0]]}}, "notes_on_the_results": {"notes": ["No lower state came from starting with parallel spins."]}, "run_times": {"relaxation_and_ground_state": ["The learned potential PET-MAD, first guess at the structure, which DFT may not use (6 atoms): 15 s on 4 vCPUs (AMD EPYC).", "r²SCAN single point, 5 runs (6 atoms): from 5 s (392 k-points, light settings) to 9 s (972 k-points) on 4 vCPUs (AMD EPYC), summing to 37 s.", "r²SCAN relaxation (6 atoms, 441 k-points, 5 steps): 13 s on 4 vCPUs (AMD EPYC).", "r²SCAN relaxation (6 atoms, 972 k-points, 4 steps): 7 s on 16 vCPUs (AMD EPYC).", "r²SCAN single point with band energies (6 atoms, 441 k-points, bands at 166 k-points): 11 s on 4 vCPUs (AMD EPYC).", "Together these used 6.9 vCPU-minutes."]}}